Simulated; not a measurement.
{"series": "N adatoms on faces of Ta", "what_changes": "the face", "about": "These values are gathered from the members' own records, and the series may have further members that aren't given here. A pair of members is compared in the methods that have both. The methods disagree on it if two put it in opposite orders, each by more than any stated margin, and it's otherwise too close to tell if one is within that margin. Signs are counted likewise. A percentage is null where the mean size is within the margin. Agreement between methods doesn't show that they're right.", "quantities": [{"quantity": "barrier for hopping, in the easiest direction, in eV", "methods_and_checks": ["Plane-wave PAW in the DFT code. Sites and paths were searched on a learned potential that was corrected to each member's first method, and were converged in every semilocal one, while any hybrid's values are single points. A barrier for hopping is the highest saddle on the lowest route that was found from the adatom's lowest site to a copy of it, less that site's energy. On flat faces, mostly of metals, r²SCAN+rVV10's barriers have a median error of 26% against 87 measurements, which misses our mark of 20%."], "members": [{"member": "Ta(100)", "r²SCAN+rVV10": 1.547, "PBEsol": 1.584, "RPBE": 1.319}, {"member": "Ta(110)", "r²SCAN+rVV10": 1.552, "PBEsol": 1.519, "RPBE": 1.268}], "agreement": {"margin": 0.02, "all methods": {"on_each_member's_sign": {"agree": 2, "disagree": 0}, "on_each_pair's_order": {"agree": 0, "disagree": 0, "too_close_to_tell": 1}}, "PBEsol against r²SCAN+rVV10": {"on_each_member's_sign": {"agree": 2, "disagree": 0}, "on_each_pair's_order": {"agree": 0, "disagree": 0, "too_close_to_tell": 1}, "mean_difference": 0.002, "mean_absolute_difference_as_percent_of_the_mean_size": 2.3, "mean_absolute_difference_in_changes_between_members_as_percent_of_their_mean_size": null}, "RPBE against r²SCAN+rVV10": {"on_each_member's_sign": {"agree": 2, "disagree": 0}, "on_each_pair's_order": {"agree": 0, "disagree": 0, "too_close_to_tell": 1}, "mean_difference": -0.256, "mean_absolute_difference_as_percent_of_the_mean_size": 16.5, "mean_absolute_difference_in_changes_between_members_as_percent_of_their_mean_size": null}}}, {"quantity": "adsorption energy, in eV", "methods_and_checks": ["Plane-wave PAW in the DFT code. Sites and paths were searched on a learned potential that was corrected to each member's first method, and were converged in every semilocal one, while any hybrid's values are single points. An adsorption energy is from the clean slab and the free atom, and is negative where the atom binds. Against 26 measured adsorption energies of metal atoms, nearly all on metals, r²SCAN+rVV10's median error is 26% (0.53 eV; always guessing the measured median gives 15%), and it binds too strongly in 21. That misses our mark of 10%."], "members": [{"member": "Ta(100)", "r²SCAN+rVV10": -8.358, "PBEsol": -8.883, "RPBE": -7.806}, {"member": "Ta(110)", "r²SCAN+rVV10": -8.328, "PBEsol": -8.721, "RPBE": -7.791}], "agreement": {"margin": 0.02, "all methods": {"on_each_member's_sign": {"agree": 2, "disagree": 0}, "on_each_pair's_order": {"agree": 0, "disagree": 0, "too_close_to_tell": 1}}, "PBEsol against r²SCAN+rVV10": {"on_each_member's_sign": {"agree": 2, "disagree": 0}, "on_each_pair's_order": {"agree": 1, "disagree": 0}, "mean_difference": -0.459, "mean_absolute_difference_as_percent_of_the_mean_size": 5.5, "mean_absolute_difference_in_changes_between_members_as_percent_of_their_mean_size": 440.0}, "RPBE against r²SCAN+rVV10": {"on_each_member's_sign": {"agree": 2, "disagree": 0}, "on_each_pair's_order": {"agree": 0, "disagree": 0, "too_close_to_tell": 1}, "mean_difference": 0.544, "mean_absolute_difference_as_percent_of_the_mean_size": 6.5, "mean_absolute_difference_in_changes_between_members_as_percent_of_their_mean_size": 50.0}}}]}